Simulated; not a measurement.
{"formula": "Mn2CrTiTe6", "space_group": "R3", "property": "magnetic ground state among collinear orders", "method": {"name": "r²SCAN+rVV10", "program": "dft", "known_error": "On metals of V to Ni other than oxides and halides in our tests, it told rightly whether a magnet has a net moment or is an antiferromagnet in 82 of 96, made strong magnets' net moments 14% too large on average, and gave moments to 13 of 22 that have no magnetic order. Its competing phases and elements may have used any of our builds. Put on one zero, their energies agreed within 0.13 meV per atom in nine of ten, but about one magnetic run in fifty ended in another state."}, "notes": ["The moments are spins alone, and a site's is that within a sphere whose radius is about 0.4 of its atom's shortest bond.", "A label such as Mn1 counts that element's sites, in the structure's order.", "The values with spin–orbit coupling rest on a further run, with no atom moved and the spins started along c. All the others leave it out.", "The polarisation is averaged over about 0.1 eV.", "Moments that are too large can reverse the polarisation's sign, as they do in iron.", "In our tests, without rVV10, r²SCAN made most magnetic metals' net moments too large, a few by over half. A weak moment can be several times too large, and even a large one may not be real."], "caution": "Some of these results are doubtful; see the notes after them.", "structure": {"cell": {"a": 7.012, "c": 18.3}, "sites": [["Mn", "3a", 0, 0, 0], ["Mn", "3a", 0, 0, 0.4987], ["Cr", "3a", 0, 0, 0.1802], ["Ti", "3a", 0, 0, 0.6776], ["Te", "9b", -0.0019, 0.6753, 0.5903], ["Te", "9b", 0.0143, 0.3426, 0.758]], "relaxed_in": "r²SCAN+rVV10", "starting_structure": "a calculated one from the Alexandria database"}, "values": {"magnetic_order": "ferromagnetic", "kind_of_order_is_decided_in_this_method": true, "net_moment_μB_per_formula_unit": 12.07, "magnetisation_T": 0.54, "site_moments_μB": {"Mn1": 4.12, "Mn2": 4.13, "Cr": 3.34, "Ti": 0.75, "Te1": -0.13, "Te2": -0.13}, "spin_polarisation_at_fermi_level_percent": 93, "with_spin_orbit": {"sizes_of_spin_moments_μB": {"Mn": 4.13, "Cr": 3.35, "Ti": 0.77}, "net_spin_moment_μB_per_formula_unit": 12.13}, "without_it_on_the_same_k_points": {"sizes_of_spin_moments_μB": {"Mn": 4.12, "Cr": 3.34, "Ti": 0.75}, "net_spin_moment_μB_per_formula_unit": 12.03}, "list_of_orders": [{"order": "parallel spins", "energy_meV_per_magnetic_atom": 0}, {"order": "spins opposed in none of the Mn2–Ti pairs at 3.27 Å, none of the Cr–Mn1 pairs at 3.30 Å, 1/3 of the Mn1–Ti pairs at 4.05 Å, 1/3 of the Cr–Mn1 pairs at 4.92 Å, 1/3 of the Cr–Ti pairs at 5.04 Å, 1/3 of the Mn1–Mn2 pairs at 5.05 Å and 1/3 at 5.08 Å (0.5 μB on Ti)", "energy_meV_per_magnetic_atom": 52}, {"order": "spins opposed in none of the Mn2–Ti pairs at 3.27 Å, none of the Cr–Mn1 pairs at 3.30 Å, 1/3 of the Mn1–Ti pairs at 4.05 Å, 1/3 of the Cr–Mn1 pairs at 4.92 Å, 2/3 of the Cr–Ti pairs at 5.04 Å, 2/3 of the Mn1–Mn2 pairs at 5.05 Å and 1/3 at 5.08 Å (0.3 μB on Ti)", "energy_meV_per_magnetic_atom": 62}, {"order": "spins opposed in all of the Mn2–Ti pairs at 3.27 Å, all of the Cr–Mn1 pairs at 3.30 Å, none of the Mn1–Ti pairs at 4.05 Å, none of the Cr–Mn1 pairs at 4.92 Å, none of the Cr–Ti pairs at 5.04 Å, none of the Mn1–Mn2 pairs at 5.05 Å and all at 5.08 Å (0.3 μB on Ti)", "energy_meV_per_magnetic_atom": 73}, {"order": "Cr opposed to Mn and Ti (spins opposed in none of the Mn2–Ti pairs at 3.27 Å, all of the Cr–Mn1 pairs at 3.30 Å, none of the Mn1–Ti pairs at 4.05 Å, all of the Cr–Mn1 pairs at 4.92 Å, all of the Cr–Ti pairs at 5.04 Å, none of the Mn1–Mn2 pairs at 5.05 Å and none at 5.08 Å) (0.5 μB on Ti)", "energy_meV_per_magnetic_atom": 76}]}, "ground_state": {"method": "r²SCAN+rVV10", "program": "dft", "energy_above_hull_meV_per_atom": 57}, "notes_on_the_results": {"notes": ["By their coarse meshes of k-points, the list's energies can be several meV off.", "This is the lowest state found from 34 collinear starts. The list's distances and energies, per Mn or Cr or Ti atom, are from rougher runs with fewer k-points, on the structure relaxed from parallel spins. With the two compared states relaxed and with the full k-points, the best other state of short period (spins opposed in none of the Mn2–Ti pairs at 3.27 Å, all of Cr–Mn1 at 3.30 Å, 1/3 of Mn1–Ti at 4.05 Å, 2/3 of Cr–Mn1 at 4.92 Å, 1/3 of Cr–Ti at 5.04 Å, 2/3 of Mn1–Mn2 at 5.05 Å and 1/3 at 5.08 Å) lies 55 meV per Mn or Cr or Ti atom higher. An order that turns over less often, as with two layers up and two down, or unevenly, as with one spin in four, lies closer to parallel spins, at +52 meV per Mn or Cr or Ti atom in the rougher runs, but isn't counted as the best other state. The list leaves out further states, from +63 up."]}}